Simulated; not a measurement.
{"formula": "K2CuP", "space_group": "Cmcm", "property": "Seebeck coefficient against doping and temperature", "of": {"carriers": "electrons"}, "method": {"name": "Boltzmann equation at a constant relaxation time, on HSE06's bands with spin–orbit coupling, as our own script fitted them to its levels and r²SCAN's", "program": "The DFT code and BoltzTraP2 26.3.1", "known_error": "In our only tests with gaps over 1 eV in r²SCAN, on three oxides and TiCoSb, whose gaps reach 2.2 eV, it fell short of all 14 measured coefficients, typically by a third."}, "notes": ["BoltzTraP2 interpolated the bands from 206 k-points that symmetry leaves distinct, and misses further points near the edges by about 1 meV.", "Each mass is that of one parabolic band with as many electrons and the same conductivity or Seebeck coefficient.", "The values without an axis are for grains of all orientations side by side.", "While one sign of carrier conducts, the coefficient depends on how the relaxation time changes with energy, and not on its length. The second set of values has scattering in proportion to the density of states, which in doped crystals missed measurements by more, nearly always falling short, and sometimes had the wrong sign.", "Doping only moves the Fermi level in the static crystal's bands, which is crude at 10²¹ per cm³. Phonon drag and polarons are left out, and whether the crystal can be so doped or so heated isn't calculated.", "The remaining notes are on the crystal's structure and ground state.", "The gap in r²SCAN+rVV10 is typically 20 to 30% too narrow, by our tests."], "caution": "Some of these results are doubtful; see the notes after them.", "structure": {"cell": {"a": 9.767, "b": 7.371, "c": 5.651}, "sites": [["K", "8g", 0.1684, 0.3571, 0.25], ["Cu", "4a", 0, 0, 0], ["P", "4c", 0, 0.7668, 0.25]], "relaxed_in": "r²SCAN+rVV10", "starting_structure": "a calculated one from the Materials Project"}, "values": {"net_doping_per_cm3": [1e+18, 1e+19, 1e+20, 1e+21], "seebeck_coefficient_microvolt_per_K": {"300 K": [-400, -211, -68, null], "600 K": [-494, -299, -127, null], "900 K": [-556, -360, -181, -85]}, "seebeck_coefficient_with_scattering_by_density_of_states_microvolt_per_K": {"300 K": [-347, -164, -39, null], "600 K": [-438, -245, -78, null], "900 K": [-490, -293, -113, 2]}, "seebeck_coefficient_by_axis_microvolt_per_K": {"a": {"300 K": [-398, -208, -66, null], "600 K": [-488, -292, -118, null], "900 K": [-542, -346, -163, -76]}, "b": {"300 K": [-398, -208, -65, null], "600 K": [-488, -293, -120, null], "900 K": [-544, -348, -166, -72]}, "c": {"300 K": [-402, -213, -69, null], "600 K": [-497, -302, -132, null], "900 K": [-563, -367, -189, -89]}}, "conductivity_over_relaxation_time_1e18_per_ohm_m_s": {"300 K": [0.067, 0.66, 6.3, null], "600 K": [0.064, 0.63, 6.0, null], "900 K": [0.06, 0.6, 5.7, 44]}, "conductivity_over_relaxation_time_by_axis_1e18_per_ohm_m_s": {"a": {"300 K": [0.038, 0.38, 3.4, null], "600 K": [0.035, 0.35, 3.2, null], "900 K": [0.032, 0.31, 2.9, 16]}, "b": {"300 K": [0.037, 0.37, 3.3, null], "600 K": [0.035, 0.34, 3.1, null], "900 K": [0.031, 0.31, 2.8, 16]}, "c": {"300 K": [0.13, 1.2, 12, null], "600 K": [0.12, 1.2, 12, null], "900 K": [0.12, 1.2, 11, 100]}}, "fermi_level_above_the_conduction_band_bottom_eV": {"300 K": [-0.05, 0.02, 0.15, null], "600 K": [-0.17, -0.04, 0.13, null], "900 K": [-0.3, -0.12, 0.1, 0.48]}, "conductivity_mass_in_electron_masses": {"300 K": [0.42, 0.43, 0.45, null], "600 K": [0.44, 0.45, 0.47, null], "900 K": [0.47, 0.47, 0.5, 0.64]}, "seebeck_mass_in_electron_masses": {"300 K": [0.48, 0.49, 0.5, null], "600 K": [0.5, 0.5, 0.52, null], "900 K": [0.54, 0.55, 0.58, 0.99]}, "highest_power_factor_over_relaxation_time_1e10_W_per_m_K2_s": {"300 K": 4.6, "600 K": 16, "900 K": 32}, "doping_at_that_power_factor_per_cm3": {"300 K": 9e+20, "600 K": 1e+21, "900 K": 1e+21}, "seebeck_coefficient_at_that_power_factor_microvolt_per_K": {"300 K": -33, "600 K": -60, "900 K": -85}, "with_a_coefficient_of_at_least_100_microvolt_per_K": {"highest_power_factor_over_relaxation_time_1e10_W_per_m_K2_s": {"300 K": 3.5, "600 K": 9.6, "900 K": 29}, "doping_at_that_power_factor_per_cm3": {"300 K": 3e+19, "600 K": 1e+20, "900 K": 6e+20}, "seebeck_coefficient_at_that_power_factor_microvolt_per_K": {"300 K": -127, "600 K": -125, "900 K": -100}}, "gap_of_these_bands_eV": 1.88}, "ground_state": {"method": "r²SCAN+rVV10", "program": "dft", "energy_above_hull_meV_per_atom": 0, "magnetic_order": "none"}, "notes_on_the_results": {"notes": ["The bands are r²SCAN's, corrected by a fit to HSE06's own levels at 42 k-points. Near the edges the fit misses a point that is left out of it by about 6 meV, on average.", "The bands have a gap of 1.88 eV, against a gap of 1.31 eV in r²SCAN with spin–orbit coupling.", "Within 0.3 eV of their bottom, the conduction bands have minima at Γ (one valley).", "A null Seebeck coefficient at one doping is where the Fermi level would lie over 0.5 eV beyond the gap, which wasn't calculated.", "The highest power factor is sought among the dopings of 10¹⁷ to 10²¹ per cm³ that give the coefficient the carriers' own sign, and leave the Fermi level within 0.5 eV of the gap. At 300, 600 and 900 K it is still rising at one of those limits. At 300, 600 and 900 K its coefficient is under 100 μV/K in size, so the carriers' own conduction of heat would leave a poor thermoelectric."]}, "run_times": {"this_property": ["r²SCAN single point, 2 runs (8 atoms): 8 s (48 k-points) and 11 s (192 k-points) on 4 vCPUs (AMD EPYC).", "r²SCAN single point with band energies, 2 runs (8 atoms, 48 k-points): 8 s (bands at 8 k-points) and 15 s (bands at 70 k-points) on 4 vCPUs (AMD EPYC).", "r²SCAN+SOC single point with band energies, 3 runs (8 atoms, 48 k-points): from 13 s (bands at 42 k-points) to 24 s (bands at 141 k-points) on 16 vCPUs (AMD EPYC), summing to 52 s.", "r²SCAN+SOC single point with band energies (8 atoms, 48 k-points, bands at 8 k-points): 16 s on 4 vCPUs (AMD EPYC).", "Gaussian-process model of a hybrid's correction to the bands, 3 runs: 1 s each on 4 vCPUs (AMD EPYC), summing to 3 s.", "HSE06+SOC single point with band energies, 2 runs (8 atoms, 3×3×3 k-mesh, light settings): 55 s (bands at 15 k-points) and 63 s (bands at 19 k-points) on 16 vCPUs (AMD EPYC).", "BoltzTraP2, band interpolation and Boltzmann transport (8 atoms, 7 bands, 206 irreducible k-points): 4 s on 4 vCPUs (Intel Xeon).", "BoltzTraP2, band interpolation and search for valleys (8 atoms, 7 bands, 206 irreducible k-points): 2 s on 4 vCPUs (AMD EPYC).", "Together these used 50 vCPU-minutes."]}}